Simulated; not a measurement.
{"formula": "CaIrPtGe2", "space_group": "I-4m2", "property": "relaxed structure and formation energy", "method": {"name": "r²SCAN", "program": "our DFT code", "known_error": "On alloys and other crystals with few anions or none in our tests, it missed measured formation enthalpies by 0.05 eV per atom and volumes by 1.5% on average. Its competing phases and elements may have used any of our builds. Put on one zero, their energies agreed within 0.13 meV per atom in nine of ten, but about one magnetic run in fifty ended in another state."}, "notes": ["A learned potential took the relaxation's first steps, and DFT finished it. No distortion of lower symmetry was looked for, except any that an order of spins or orbitals brings, so the crystal may be unstable against one.", "The values with spin–orbit coupling rest on a further run, with no atom moved. All the others leave it out. In our tests on six compounds, our DFT code and VASP differed by 0.01 eV per atom on average in the coupling's effect on the formation energy.", "The hull is built from a list of measured and predicted phases of these elements, in the same method. Most of those were relaxed by a learned potential and then loosely by DFT, which in a few left the potential's cell as it was.", "In our tests the cohesive energies of 22 transition metals missed by 0.4 eV per atom on average, and a compound carries its elements' errors in proportion.", "The states at the Fermi level are averaged over about 0.1 eV.", "The formation energy is relative to fcc Ca, fcc Ir, fcc Pt and diamond Ge."], "values": {"formation_energy_eV_per_atom": -0.734, "energy_above_hull_meV_per_atom": 65, "cohesive_energy_eV_per_atom": 5.26, "band_gap_eV": 0.0, "states_at_fermi_level_per_eV_per_atom": 0.34, "unenhanced_sommerfeld_coefficient_mJ_per_K2_per_mol_of_atoms": 0.81, "density_g_per_cm3": 10.52, "volume_Å3_per_atom": 18.08, "magnetic_order": "none", "formation_energy_with_spin_orbit_eV_per_atom": -0.714, "band_gap_with_spin_orbit_eV": 0.0, "states_at_fermi_level_with_spin_orbit_per_eV_per_atom": 0.34, "dimensions_of_bonding": 3, "is_polar": false, "nearest_neighbours_Å": {"Ir–Ge": 2.49, "Pt–Ge": 2.49, "Ca–Ge": 3.18}, "neighbours": {"Ca": "8 Ge at 3.18 Å, 4 Ir at 3.37 Å and 4 Pt at 3.37 Å", "Ir": "4 Ge at 2.49 Å, 4 Pt at 2.91 Å and 4 Ca at 3.37 Å", "Pt": "4 Ge at 2.49 Å, 4 Ir at 2.91 Å and 4 Ca at 3.37 Å", "Ge": "2 Ir at 2.49 Å, 2 Pt at 2.49 Å, 1 Ge at 2.55 Å and 4 Ca at 3.18 Å"}, "lowest_mixture_of_other_formulas": [{"formula": "CaIr2Ge2", "space_group": "I4/mmm", "share_of_atoms": 0.5, "formation_energy_eV_per_atom": -0.736, "structure_is_from": "the Materials Project"}, {"formula": "CaPt2Ge2", "space_group": "P2_1/c", "share_of_atoms": 0.5, "formation_energy_eV_per_atom": -0.848, "structure_is_from": "OQMD"}], "energy_above_that_mixture_meV_per_atom": 58}, "structure": {"cell": {"a": 4.116, "c": 10.673}, "sites": [["Ca", "2a", 0, 0, 0], ["Ir", "2c", 0, 0.5, 0.25], ["Pt", "2d", 0, 0.5, 0.75], ["Ge", "4e", 0, 0, 0.3806]], "relaxed_in": "r²SCAN", "before_relaxation": {"source": "a calculated one from the Alexandria database", "space_group": "I-4m2", "cell": {"a": 4.156, "c": 10.763}, "sites": [["Ca", "2a", 0, 0, 0], ["Ir", "2c", 0, 0.5, 0.25], ["Pt", "2d", 0, 0.5, 0.75], ["Ge", "4e", 0, 0, 0.3805]]}}, "notes_on_the_results": {"notes": ["The crystal lies 65 meV per atom above another structure of this formula, one built by analogy with a form of CeIrPtGe₂, in space group P4/nmm. That structure has a formation energy of −0.799 eV per atom and 18.3 Å³ per atom, and is listed with 10 atoms in its primitive cell. On its own mesh of k-points, that structure's gap is zero in r²SCAN.", "No lower state came from starting with parallel or opposed spins."]}, "run_times": {"relaxation_and_ground_state": ["The learned potential PET-MAD, first guess at the structure, which DFT may not use (5 atoms): 11 s on 4 vCPUs (Intel Xeon).", "Our DFT code, r²SCAN single point, 10 runs: from 5 s (5 atoms, 392 k-points, light settings) to 23 s (10 atoms, 200 k-points, spin-polarised, light settings) on 4 vCPUs (Intel Xeon), summing to 2.0 min.", "Our DFT code, r²SCAN single point (10 atoms, 288 k-points, spin-polarised, light settings): 32 s on 16 vCPUs (Intel Xeon).", "Our DFT code, r²SCAN relaxation (5 atoms, 400 k-points, 6 steps): 14 s on 4 vCPUs (Intel Xeon).", "Our DFT code, r²SCAN single point with band energies (5 atoms, 512 k-points, bands at 210 k-points): 17 s on 4 vCPUs (Intel Xeon).", "Our DFT code, r²SCAN single point with density of states (5 atoms, 243 k-points, 1,944-point k-mesh for the density of states): 13 s on 4 vCPUs (Intel Xeon).", "Our DFT code, r²SCAN+SOC single point with density of states (5 atoms, 243 k-points, 1,944-point k-mesh for the density of states): 25 s on 16 vCPUs (Intel Xeon).", "Together these used 27 vCPU-minutes."]}}